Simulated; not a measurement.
{"step": "Co(Cp)* → Co(cyclo[CCHCHCHCH])* + H*", "abbreviations": {"Cp": "cyclopentadienyl, C5H5"}, "face": "Co(0001)", "about": "Part of a network of reactions for the thermal atomic layer deposition of Co on itself. The slab was cut from the crystal at rev-vdW-DF2's lattice (a = 2.478, c = 4.003 Å), and is 6.0 Å thick, with its lowest 50% of atoms held. It's a magnet in rev-vdW-DF2, with up to 1.7 μB on an atom, and the learned potentials that proposed its structures take no spin. In rev-vdW-DF2's tests of this slab with Cl, CO and an adatom, a finer k-mesh than the energies' moved an energy of adsorption by up to 0.02 eV (1.2%), a wider cell (where the site was the same) by 0.01 eV (0.7%), and more held layers by 0.02 eV (0.9%), where the percentages are of those energies' mean size. r²SCAN+rVV10 makes the clean slab a stronger magnet than rev-vdW-DF2 does (1.80 μB an atom against 1.67), and can stand apart on it: counted from CH₄ and H₂, it puts a C atom 0.67 eV higher, against at most 0.13 on the pure metals without spin.", "method": "Plane-wave PAW DFT in our DFT code. rev-vdW-DF2 made the structures and vibrations, from starts that learned potentials proposed, and r²SCAN+rVV10, optB88-vdW and RPBE are single points on those structures. optB88-vdW is close kin to rev-vdW-DF2, so their agreement shows little, and RPBE has no dispersion, so it binds large fragments too weakly. A star marks what is adsorbed. Each fragment is alone in its cell on a clean face, where a film that grows is crowded and rough. Energies are electronic, with no zero-point energy unless they say so. The slab is Co64, with its lowest 32 atoms held, in a cell of 0.85 nm² by 22.5 Å, with a dipole correction. Its k-mesh is 2×2 shifted for structures and 3×3 shifted for energies, which are extrapolated from a Gaussian smearing of 0.2 eV. Each energy had a search for lower electronic states. rev-vdW-DF2's also tested for a magnet, and the other methods have spin only where it found one. Wavenumbers are with the slab held still, so by the reduced mass the stretch of a bond to one of its atoms is too low, by up to about half where that atom is much the lighter. Reactants and products are each at their lowest found, and apart, from runs that aren't among those timed here. Atoms count as bonded within 1.22 times the sum of their covalent radii plus 0.1 Å, and hollows of different stacking aren't told apart.", "search": "The learned potential PET-MAD began 18 scans and 40 guesses with the bonds half made, and refined the lowest, which it also tried at 24 other places. Another learned potential climbed from 32 copies of the lowest tops. DFT tried 3 of the lowest paths, and a lower one may exist. Moves between sites and conformers are taken to be faster than the step. One calculator jumped between all these structures, which is the likely cause of any warning on its trajectory's energy.", "known_errors": ["Against 15 barriers of small molecules on Ru, Rh, Ir and NiAl, derived from measurements (three are those of functionals that match molecular beams, one of them RPBE), the mean absolute error was 0.41 eV (46% of the mean size) in rev-vdW-DF2, 0.50 (55%) in r²SCAN+rVV10, 0.35 (39%) in optB88-vdW and 0.16 (18%) in RPBE. On average rev-vdW-DF2 put the 7 from the gas 0.56 eV (77%) too low, the 5 splittings on the surface 0.29 eV (31%) too low and the 3 recombinations 0.28 eV (22%) too high. In rev-vdW-DF2, 29 differences between them of over 0.2 eV (0.87 on average) were 58% off, and 86% had the right sign. So rev-vdW-DF2 missed our pass mark (0.2 eV and 25%, with differences under 50% off and 85% right in sign). RPBE met it. Trends between faces are barely tested. No measured case had a halogen, a precursor or a large ligand, or was on Mo or a silicide.", "In all 26 whole reactions that were checked against tabulated enthalpies (of metal halides, carbonyls and RuO₄), all four methods put the way from the gaseous precursor to the film too far uphill, by a mean 1.6 to 1.9 eV a molecule (47% to 57% of the mean size). Their spread doesn't show this error, and how it's shared among the steps is unknown.", "A random 162 steps were searched again on PET-MAD alone, about three times as hard and from another seed. In rev-vdW-DF2 its top was over 0.1 eV lower (about 14% of a typical barrier) in 24, and that much higher in 11. Only 10 of the lower ones were converged saddles that lead to the products, and those were at most 0.5 eV lower.", "As a test of the program alone, VASP made r²SCAN+rVV10 single points on the same structures for 1099 steps of smaller fragments without spin. Its barriers differed from our DFT code's by a mean 0.004 eV (0.6% of their mean size), and by at most 0.03."], "outcome": "The top is a saddle that was converged on DFT's forces, with a negative curvature along its mode. DFT relaxations from its two sides gave the structures before and after it. Those could stop at 0.05 eV/Å, so either may be a shelf and no true minimum.", "top_above_the_reactants_eV": {"rev-vdW-DF2": 1.07, "r²SCAN+rVV10": 1.04, "optB88-vdW": 1.2, "RPBE": 1.6, "range": "0.56 eV, 46% of their mean size (0.16 eV without RPBE)"}, "reaction_energy_eV": {"rev-vdW-DF2": 0.1, "r²SCAN+rVV10": 0.15, "optB88-vdW": 0.28, "RPBE": 0.84, "range": "0.74 eV, 216% of their mean size (0.18 eV without RPBE)", "signs": "agree"}, "rates": {"about": "By transition-state theory, at kT/h over the highest in free energy of the top and the two sides, with no tunnelling, diffusion or count of equivalent paths. Where two fragments meet, a constant is per site, and is to be multiplied by both coverages. The adsorbate's atoms vibrate harmonically on a rigid slab, with imaginary modes and those under 50 cm⁻¹ raised to that, which understates the entropy of what is loosely bound.", "°C": [200, 300, 400], "forward": {"rev-vdW-DF2_zero_point_change_to_the_top_eV": -0.25, "rev-vdW-DF2_prefactor_over_the_top_at_300_°C_per_s": "3.4e+12", "log10_rate_constant_per_s": {"rev-vdW-DF2": [3.6, 5.3, 6.4], "r²SCAN+rVV10": [3.9, 5.5, 6.7], "optB88-vdW": [2.2, 4.1, 5.4], "RPBE": [-2.0, 0.6, 2.5], "range": [5.9, 4.9, 4.2], "range_without_RPBE": [1.7, 1.4, 1.3]}}, "backward": {"rev-vdW-DF2_zero_point_change_to_the_top_eV": -0.06, "rev-vdW-DF2_prefactor_over_the_top_at_300_°C_per_s": "4.3e+13", "log10_rate_constant_per_s": {"rev-vdW-DF2": [3.8, 5.6, 6.9], "r²SCAN+rVV10": [4.6, 6.3, 7.4], "optB88-vdW": [4.3, 6.0, 7.2], "RPBE": [6.1, 7.5, 8.5], "range": [2.3, 1.9, 1.6], "range_without_RPBE": [0.8, 0.7, 0.5]}}}, "in_rev-vdW-DF2": {"apart": {"Co(Cp)*": "Co to 3 Co", "Co(cyclo[CCHCHCHCH])*": "Co to 3 Co; C to 1 Co (×5)", "H*": "H to 3 Co"}, "along_the_path": {"before": {"eV_against_the_top_on_the_structures_mesh": -0.51, "parting_C4–H5_Å": 1.13, "bonded": "Co to 4 Co; C to 1 Co (×2); C to 2 Co"}, "top": {"eV_against_the_top_on_the_structures_mesh": 0.0, "parting_C4–H5_Å": 1.68, "bonded": "Co to 3 Co; C to 1 Co (×2); C to 3 Co; H to 1 Co"}, "after": {"eV_against_the_top_on_the_structures_mesh": -0.44, "parting_C4–H5_Å": 2.71, "bonded": "Co to 3 Co; C to 1 Co (×2); C to 3 Co; H to 3 Co"}}, "at_the_top": {"bonds_to_the_slab_Å": {"Co1–Co(s)": [2.2, 2.23, 2.44], "C2–Co(s)": [2.19], "C4–Co(s)": [1.9, 2.24, 2.28], "H5–Co(s)": [1.52], "C6–Co(s)": [2.22]}, "own_bonds_Å": {"Co1–C2": 2.37, "C2–C4": 1.47, "C4–C6": 1.46, "C6–C8": 1.42, "Co1–C10": 2.05, "C2–C10": 1.46, "C8–C10": 1.42}, "bader_charge_e": -0.42, "bader_charges_e": {"Co1": 0.26, "C2": -0.18, "C4": -0.28, "C6": -0.14, "C8": -0.04, "C10": -0.19}, "work_function_eV": {"clean": 5.21, "with_it": 4.23}, "d_band_centre_of_the_bonded_atoms_when_clean_eV": -1.39, "moment_of_the_cell_μB": {"clean": 106.89, "with_it": 107.26}, "largest_move_of_a_slab_atom_Å": 0.13, "wavenumbers_cm-1": "836i 70 78 130 148 167 188 214 262 291 332 568 578 634 695 742 786 809 837 965 979 1037 1057 1104 1223 1258 1338 1375 1808 3051 3055 3076 3124", "structure_Å": "Co1 0.00 0.00 1.71; C2 2.00 -1.14 2.27; H3 1.96 -2.22 2.40; C4 3.13 -0.44 1.64; H5 4.62 -1.19 1.51; C6 3.17 0.89 2.25; H7 4.04 1.55 2.27; C8 2.09 1.00 3.17; H9 1.88 1.88 3.78; C10 1.38 -0.22 3.22; H11 0.72 -0.53 4.04; Co(s) -0.96 -1.05 -0.01; Co(s) 1.57 -0.99 0.13; Co(s) 0.34 1.27 -0.05; Co(s) 4.08 -1.01 0.10; Co(s) 2.82 1.19 0.08"}}, "doubts": ["Some of these results are doubtful; see the notes after them."], "notes_on_the_results": {"doubts": ["Co(cyclo[CCHCHCHCH])* has a ring that lies on the slab, and holds its Co by only one carbon, so it's well on the way to splitting."]}, "run_times": ["a search for a fragment's poses with the learned potential PET-MAD (75 atoms): 408 s on 16 vCPUs (AMD EPYC).", "a search for a step's saddles with the learned potential PET-MAD (75 atoms): 951 s on 16 vCPUs (Intel Xeon).", "rev-vdW-DF2 search for a saddle and its ends in our DFT code, with the learned potential PET-MAD choosing the steps, 2 runs (75 atoms): 794 to 1,256 s each on 16 vCPUs (Intel Xeon).", "rev-vdW-DF2 relaxation of a slab in our DFT code (64 atoms): 82 s on 16 vCPUs (Intel Xeon).", "rev-vdW-DF2 single point on a slab in our DFT code, with a search for lower electronic states, 3 runs (64 to 75 atoms): 138 to 638 s each on 16 vCPUs (Intel Xeon).", "r²SCAN+rVV10 single point on a slab in our DFT code, with a search for lower electronic states, 2 runs (64 to 75 atoms): 241 to 987 s each on 16 vCPUs (AMD EPYC, Intel Xeon).", "optB88-vdW single point on a slab in our DFT code, with a search for lower electronic states, 2 runs (64 to 75 atoms): 163 to 277 s each on 16 vCPUs (AMD EPYC, Intel Xeon).", "RPBE single point on a slab in our DFT code, with a search for lower electronic states, 2 runs (64 to 75 atoms): 124 to 187 s each on 16 vCPUs (AMD EPYC).", "searches for saddles and their ends with a learned potential, and not DFT (75 atoms): 21 s on one shared H100.", "rev-vdW-DF2 force constants of an adsorbate by finite differences in our DFT code, 2 runs (75 atoms): 713 to 790 s each on 16 vCPUs (AMD EPYC, Intel Xeon)."]}